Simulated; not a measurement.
{"formula": "BaPuBr4", "space_group": "C2/c", "property": "band gap", "method": {"name": "HSE06, without phonons or spin–orbit coupling", "program": "dft", "known_error": "We have no test on such magnets, and in our tests on four magnetic dioxides of actinides HSE06 missed the measured gap by 0.3 eV on average."}, "notes": ["Spin–orbit coupling, which is left out, splits the 5f bands of plutonium, and may change this gap markedly.", "HSE06 with spin–orbit coupling isn't set up here for magnets.", "Coordinates of k are in the reciprocal axes of the conventional cell.", "The remaining notes are on the crystal's structure and ground state.", "A partly filled 5f shell has several states in r²SCAN, and a calculation can end in one that is up to 0.1 eV per atom above the lowest, with another gap and another ranking of the magnetic orders. In our tests, r²SCAN put plutonium's dihalides, Pu₂Cl₅ and Pu₂Br₅ 50 to 150 meV per atom below mixtures of the metal and the trihalide. That is doubtful, since a study of the phase diagram of Pu and PuCl₃ found no lower chloride (Los Alamos report LADC-5728).", "r²SCAN puts the filled 5f levels of plutonium too high and the empty ones too low, so the real gap may be much wider than r²SCAN's, as it was by 1.5 to 2 eV in our tests of three dioxides.", "The ground state's two gaps alone don't show whether spin–orbit coupling has inverted the bands.", "r²SCAN+rVV10 can choose the wrong magnetic order, or give one to a crystal that really has none."], "caution": "The crystal's structure or ground state is in some doubt; see the notes after the results.", "values": {"band_gap_eV": 1.33, "gap_type": "direct", "valence_top_at": "zone-boundary point k = (0, 1, 0)", "conduction_bottom_at": "zone-boundary point k = (0, 1, 0)", "least_direct_gap_eV": 1.33, "band_gap_with_spin_orbit_eV": null}, "structure": {"cell": {"a": 9.59, "b": 13.99, "c": 6.867, "beta": 121.48}, "sites": [["Ba", "4e", 0, 0.1364, 0.25], ["Pu", "4e", 0, 0.5005, 0.25], ["Br", "8f", 0.1128, 0.326, 0.5827], ["Br", "8f", 0.2036, 0.0625, 0.782]], "relaxed_in": "r²SCAN+rVV10", "starting_structure": "a calculated one from the Alexandria database"}, "ground_state": {"method": "r²SCAN+rVV10", "program": "dft", "energy_above_hull_meV_per_atom": 0, "band_gap_eV": 0.58, "band_gap_with_spin_orbit_eV": 0.27, "magnetic_order": "ferromagnetic", "kind_of_order_is_decided_in_this_method": false}, "notes_on_the_results": {"notes": ["Both edges belong to the majority spin.", "The valence bands are as high at Γ, to within 0.01 eV.", "The remaining notes are on the crystal's structure and ground state.", "The ground state's moments on plutonium are the spins alone, without the orbital moments that spin–orbit coupling brings. The real moments on plutonium, and their order, may be quite different, or they may vanish.", "The magnetic order is undecided, since the lowest states are too close to rank with confidence."]}, "run_times": {"this_property": ["HSE06 single point with band energies, with its SCF unconverged, 2 runs (12 atoms, 3×3×3 k-mesh, bands at 7 k-points, spin-polarised): 1.9 to 2.1 min each on 16 vCPUs (Intel Xeon).", "PBEsol+U single point, 2 runs (12 atoms, 12 k-points, spin-polarised): 33 to 39 s each on 4 vCPUs (Intel Xeon).", "PBEsol+U search for the lowest filling of the orbitals (12 atoms, 12 k-points, spin-polarised, light settings): 71 s on 4 vCPUs (Intel Xeon).", "HSE06 single point with band energies (12 atoms, 3×3×3 k-mesh, bands at 7 k-points, spin-polarised): 9.9 min on 16 vCPUs (Intel Xeon).", "Together these used 3.9 vCPU-hours."]}}